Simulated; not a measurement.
{"property": "capture of carriers at a defect's level", "host": "α-Al₂O₃", "formula": "Al2O3", "space_group": "R-3c", "defect": "N on a site of O next to Y on a site of Al", "symbol": "N_O–Y_Al", "level": "(+2/+1)", "method": "Every value is calculated by DFT, and not measured, in our plane-wave PAW DFT code. Each is under its method's name: the screened hybrid HSE06; DD-r²SCAN, which is r²SCAN with a share of 1/ε∞ = 0.322 of unscreened exact exchange; the middle-range hybrid HISS; or plain r²SCAN, whose gap is too narrow. The cell has 190 sites, on r²SCAN's lattice, with one mean-value k-point and smooth cutoffs centred on 510 eV (HSE06 and HISS) and 540 eV (DD-r²SCAN and r²SCAN). Each charge's start came from a search of many sites, shapes and spins in r²SCAN and HSE06, on an earlier build. HSE06 relaxed those starts. To find two states that a downhill path joins, one charge's structure is then given the other charge and relaxed. Each method relaxed both states at those spins, and followed each along the line through the minima, with closed shells kept unpolarised. Lower electronic states were searched for at both minima's structures, and not at the other points. The points take a looser SCF tolerance than the default, which moved a test's energy by under 0.2 meV. Where the carrier leaves its orbital on the defect, the difference of the two curves is extended as a straight line. Levels have Kumagai and Oba's correction (Phys. Rev. B 89, 195205), and count from that method's own band edges. The ions beyond the cell are added, as a second vibration that a point charge displaces, to the relaxation energies, Huang–Rhys factors, light, barriers and cross-sections. Cross-sections follow Alkauskas, Yan and Van de Walle (Phys. Rev. B 90, 075202), on each method's anharmonic curves. All take HSE06's electron–phonon coupling with the bands within 26 meV of the edge, uncorrected for the cell's charge, and a point charge's Sommerfeld factor at HSE06's harmonic mean mass. That analysis is by our own code. There is no spin–orbit coupling, dispersion term, vibrational entropy or narrowing of the gap by vibrations.", "lab_check": {"result": "This kind missed most of the marks that were set before it was compared with measurements. Only its levels passed. The figures are HSE06's, mostly for Si, Ge and GaN, and no gate oxide or silicon nitride was checked.", "levels": "Passed in HSE06 and DD-r²SCAN, and missed in the other two. 55 of 57 were found, and missed by 0.13 eV on average (10% of the gap), and by up to 0.67. DD-r²SCAN's missed by 0.13, HISS's by 0.18 and r²SCAN's by 0.28. Differences within a host missed by 0.14 eV, which is 90% of their mean size, though those over 0.2 eV had the right sign in 93% of pairs. The only three in oxides (Ga₂O₃ and ZnO) were all about 0.4 eV too shallow (34 to 71% of their depth). HSE06's gaps of GaN and AlN are 8% too narrow, and the other hybrids' 5 to 16% too wide. Oxides' gaps may be further off.", "relaxation_energies": "Missed. 20 were too large by 0.17 eV on average (53% of the measured mean), as an offset and not a factor, and the other hybrids' were larger still. In GaN about 0.07 eV of that comes from how the measured ones are defined. Changes within a host were good to 28%, and those over 0.1 eV had the right sign in 96% of pairs. Ten phonon energies were 37% too low, largely as they leave out the ions beyond the cell.", "light": "Missed. All 16 energies were too low, by 0.45 eV on average (17%; DD-r²SCAN's missed by 12% and HISS's by 11%) and by up to 1.3 in ZnO, though changes over 0.2 eV within a host all had the right sign. Ten widths in GaN were within 11% on average, but their order was unreliable.", "cross_sections": "Missed badly. 30 of 44 got a value. The 16 that release under three times their relaxation energy were off by a median factor of 10, and by up to 10⁵. The other 14 were off by a median factor of about 6,000, and by up to 10¹⁰ or more, nearly all too low, as were all 7 at attractive centres.", "barriers": "Missed. The cross-sections' own had a value for only 11, which missed by 0.02 eV on average, or as much as their size. Of the 16 classical barriers on the curves, 8 were under 0.1 eV, and the rest were 0.12 to 2.3 eV. So a high barrier or a small cross-section here doesn't show that the real capture is slow."}, "known_error": "A random sample, of 69 levels of 25 defects, was repeated in HSE06 in a cell about twice as large, at one k-point. In gaps over 2 eV the levels moved by 0.3% of the gap on average, the relaxation energies by 1.5% of their mean and the barriers by 5% of theirs. In narrower gaps those were 1.3%, 7% and 27%, the last mostly in a few cases. Cross-sections typically moved under twofold, but at worst by over 10⁵ (in Ge). By the later, fuller set of those repeats, about one in nine distances between the minima, and one in seven Huang–Rhys factors, moved by 10% or more. Searching 26 crossings in all coordinates changed their barriers by about 20% of their mean, and lowered 5 by over 0.1 eV. In a small cell, VASP's HSE06 repeated 172 sums of the two relaxation energies to 0.3% of their mean in the wider gaps, and to 0.5% in the narrower. In one more it ended in another electronic state, and was 55% higher. A barrier that rests on an extended curve is rough. Searching 61 defects again, with three times the random moves, found a lower state at 7 of their 183 stable charges (4%).", "definitions": "Q is the mass-weighted distance along the straight line from the higher charge's minimum (x = 0) to the lower's (x = 1). A charge's relaxation energy is its energy at the other's structure above its own minimum. Its phonon energy is from the cell's curvature along Q about that minimum, and its Huang–Rhys factor counts the phonons in its relaxation. A barrier on the curves is the least classical energy at which the two states meet, with the carrier at its band's edge. Tunnelling or a crossing off the line can make a real activation energy far lower, and a repulsive centre's field adds to it. Marcus's is (released − λ)²/4λ, for the mean relaxation energy λ, where the two are within twofold. A capture is inverted if it releases more than the final charge's relaxation energy. Light's energies are vertical ones, between the level and that band's edge. They're given where they lie in the gap and both charges keep the carrier on the defect, and don't show that it glows. A width is at half height, for a Gaussian. It takes one vibration along the line for all those in the cell, and so is narrower than they would give wherever soft and stiff ones both take part. A cross-section is for direct capture by many phonons alone, into one final structure, and is the coefficient over √(3kT/m), with the density-of-states mass. It leaves out capture through excited or hydrogen-like states, other vibrations, Auger capture and light, so a real one can be far larger. The carrier is taken to be in its band, though many oxides trap holes by themselves. A host's atom between the sites, with an empty site beside it, has sometimes just swung aside by about 1 Å, with its bonds whole. A small v is a vacancy.", "notes_with_values_in_HSE06_unless_they_name_another_method": ["Some of these results are doubtful; see the notes after them."], "band_gap_eV": {"HSE06": 8.11, "DD-r²SCAN": 10.15, "HISS": 9.45, "r²SCAN": 7.15}, "level_above_valence_band_eV": {"HSE06": 0.91, "DD-r²SCAN": 1.93, "HISS": 1.44, "r²SCAN": 0.2}, "distance_between_the_minima_u½Å": {"HSE06": 3.01, "DD-r²SCAN": 3.16, "HISS": 3.06, "r²SCAN": 2.89}, "longest_move_of_an_atom_Å": {"HSE06": 0.45, "DD-r²SCAN": 0.47, "HISS": 0.45, "r²SCAN": 0.43}, "part_of_each_relaxation_energy_from_ions_beyond_the_cell_eV": 0.39, "states": [{"charge": 2, "net_spin_μB": 1, "structure_in_HSE06": "One N lies between the sites, with 1 O at 1.41 Å, 2 Al at 1.90 to 1.92 Å and 1 Y at 2.37 Å. One Y lies 0.45 Å from a 6-fold site of Al, with 8 O at 2.07 to 3.01 Å and 1 N at 2.37 Å. A 4-fold site of O is empty, 1.01 Å from the N and 1.48 Å from the Y. Those two atoms are 2.37 Å apart.", "relaxation_is_a_rough_one_from_an_extended_curve_in": "r²SCAN", "relaxation_energy_eV": {"HSE06": 1.49, "DD-r²SCAN": 1.72, "HISS": 1.73, "r²SCAN": 1.17}, "phonon_energy_meV": {"HSE06": 32, "DD-r²SCAN": 32, "HISS": 33, "r²SCAN": 31}, "Huang_Rhys_factor": {"HSE06": 38.0, "DD-r²SCAN": 45.0, "HISS": 44.0, "r²SCAN": 29.0}}, {"charge": 1, "net_spin_μB": 0, "structure_in_HSE06": "One N lies 0.68 Å from a 4-fold site of O, with 1 O at 1.53 Å, 3 Al at 1.89 to 1.94 Å and 1 Y at 2.20 Å. One Y lies 0.39 Å from a 6-fold site of Al, with 7 O at 2.08 to 3.05 Å and 1 N at 2.20 Å. Those two atoms are 2.20 Å apart. Of the host's other atoms, these have drawn apart: Al–O from 1.86 to 2.42 Å.", "relaxation_energy_eV": {"HSE06": 2.27, "DD-r²SCAN": 2.47, "HISS": 2.43, "r²SCAN": 2.13}, "phonon_energy_meV": {"HSE06": 51, "DD-r²SCAN": 52, "HISS": 53, "r²SCAN": 50}, "Huang_Rhys_factor": {"HSE06": 40.0, "DD-r²SCAN": 43.0, "HISS": 42.0, "r²SCAN": 38.0}}], "electron_capture": {"reaction": "N_O–Y_Al(+2) + e⁻ → N_O–Y_Al(+1)", "centre": "attractive", "energy_released_eV": {"HSE06": 7.21, "DD-r²SCAN": 8.22, "HISS": 8.01, "r²SCAN": 6.95}, "barrier_on_the_curves_eV": {"HSE06": "over 2.5", "DD-r²SCAN": "over 2.5", "HISS": "over 2.5", "r²SCAN": "over 2.5"}, "Marcus's_barrier_eV": {"HSE06": "over 2.5", "DD-r²SCAN": "over 2.5", "HISS": "over 2.5", "r²SCAN": "over 2.5"}, "emitted_light_eV": {"HSE06": 4.93, "DD-r²SCAN": 5.76, "HISS": 5.58, "r²SCAN": 4.82}, "its_width_at_0_K_eV": {"HSE06": 0.79, "DD-r²SCAN": 0.81, "HISS": 0.81, "r²SCAN": 0.79}, "absorbed_light_that_frees_the_carrier_eV": {"DD-r²SCAN": 9.95}, "doubts_on_the_cross_section": "In HSE06 the capture releases over three times its relaxation energy, where one vibration gives far too little, and other routes usually take over. An attractive centre often captures much faster through its hydrogen-like states.", "direct_multiphonon_cross_section_at_300_K_cm²": {"HSE06": "under 1e-24", "DD-r²SCAN": "under 1e-24", "HISS": "under 1e-24", "r²SCAN": "under 1e-24"}, "in_HSE06": {"coupling_eV_per_u½Å": 0.092, "coupling_taken_at": "N_O–Y_Al(+2)", "Sommerfeld_factor_at_300_K": 20.0}}, "hole_capture": {"reaction": "N_O–Y_Al(+1) + h⁺ → N_O–Y_Al(+2)", "centre": "repulsive", "energy_released_eV": {"HSE06": 0.91, "DD-r²SCAN": 1.93, "HISS": 1.44, "r²SCAN": 0.2}, "barrier_rests_on_an_extended_curve_in": "HSE06 and DD-r²SCAN", "barrier_on_the_curves_eV": {"DD-r²SCAN": 0.01, "HISS": 0.02}, "Marcus's_barrier_eV": {"HSE06": 0.13, "DD-r²SCAN": 0.0, "HISS": 0.05, "r²SCAN": 0.32}, "emitted_light_eV": {"DD-r²SCAN": 0.2}, "absorbed_light_that_frees_the_carrier_eV": {"HSE06": 3.18, "DD-r²SCAN": 4.39, "HISS": 3.87, "r²SCAN": 2.33}, "direct_multiphonon_cross_section_at_300_K_cm²": {"HSE06": 2.6e-19, "DD-r²SCAN": 4.1e-18, "HISS": 2.9e-18, "r²SCAN": 1.5e-22}, "its_range_among_the_hybrids_in_decades": 1.2, "in_HSE06": {"coupling_eV_per_u½Å": 0.012, "coupling_taken_at": "N_O–Y_Al(+2)", "Sommerfeld_factor_at_300_K": 0.0013, "coefficient_at_300_K_cm³_per_s": 2e-12, "cross_section_cm²": {"150 K": 2.1e-20, "450 K": 9.9e-19}, "its_activation_energy_near_300_K_eV": 0.09}}, "agreement_between_methods": {"the_level_lies": {"in the gap's lower half": "HSE06, DD-r²SCAN, HISS and r²SCAN"}, "the_lower_barrier_on_the_curves_is": {"the hole's": "HSE06, DD-r²SCAN, HISS and r²SCAN"}, "the_electron's_capture_is": {"inverted": "HSE06, DD-r²SCAN, HISS and r²SCAN"}, "the_hole's_capture_is": {"not inverted": "HSE06, HISS and r²SCAN", "inverted": "DD-r²SCAN"}, "range_of_λ_among_the_hybrids_as_percent_of_its_mean": 10}, "atoms_in_HSE06": {"orbital_that_takes_the_carrier": "By Löwdin's projections at x = 0.5 and one k-point, which can make like atoms differ, it has 50% on N1 (mostly p), 22% on O4 (mostly p) and 7% on O1 (mostly p), and 1% on the half of the atoms that is furthest from the defect.", "bonds_and_near_distances_that_change_most_Å_from_+2_to_+1": ["Al3–N1 2.432 → 1.943", "Al2–O4 2.497 → 2.169", "Al2–O1 2.272 → 1.973", "N1–O4 2.19 → 2.48", "Al4–O1 2.160 → 2.417", "Al1–O1 2.278 → 2.048", "N1–Y1 2.367 → 2.196"], "columns": "atom | place at x = 0, in Å from the defect's middle | move to x = 1, in Å | moments at x = 0 and 1, in μB | Bader charges likewise", "nearest_atoms": ["N1 | -0.16 1.09 0.12 | -0.27 -0.36 0.06 | 0.50 0.00 | -0.94 -1.37", "Y1 | 0.40 -1.17 -0.29 | 0.01 -0.06 -0.03 | 0.01 0.00 | 2.22 2.20", "O1 | -0.40 2.48 0.13 | -0.04 -0.22 0.00 | 0.09 0.00 | -1.02 -1.16", "Al1 | 0.57 1.34 1.85 | -0.02 0.01 -0.17 | 0.01 0.00 | 2.57 2.58", "Al2 | 0.46 1.40 -1.68 | 0.04 0.00 0.29 | 0.01 0.00 | 2.56 2.57", "O2 | 2.37 -1.52 0.22 | 0.03 0.01 -0.01 | 0.00 0.00 | -1.64 -1.65", "O3 | -0.54 -2.97 0.19 | -0.03 -0.03 0.01 | 0.00 0.00 | -1.64 -1.65", "Al3 | -2.09 0.03 1.16 | 0.07 0.04 -0.08 | 0.03 0.00 | 2.56 2.57", "O4 | 2.01 1.32 0.27 | -0.03 0.03 -0.07 | 0.24 0.00 | -1.51 -1.71", "O5 | -1.03 -1.38 -2.03 | -0.01 -0.03 -0.02 | 0.00 0.00 | -1.67 -1.67", "O6 | 1.25 -0.09 -2.10 | -0.01 0.02 0.01 | 0.00 0.00 | -1.68 -1.68", "O7 | -2.83 1.36 0.17 | -0.09 0.03 0.00 | 0.02 0.00 | -1.71 -1.72", "Al4 | 0.53 4.18 1.10 | 0.03 0.05 0.04 | 0.00 0.00 | 2.59 2.58"]}, "curves_in_HSE06": {"columns": "x | Q in u½Å | the cell's energy in eV above its own minimum, of N_O–Y_Al(+2) | of N_O–Y_Al(+1). Brackets mark a point that the curve leaves out, as one charge's electrons are changing their state there or before it, and a dash one that wasn't obtained.", "points": ["-1.42 | -4.28 | 2.612 | 8.009", "-1.07 | -3.21 | 1.416 | 6.178", "-0.72 | -2.16 | 0.616 | 4.570", "-0.36 | -1.07 | 0.146 | 3.109", "0.00 | 0.00 | 0.000 | 1.880", "0.25 | 0.75 | 0.069 | 1.154", "0.50 | 1.51 | 0.277 | 0.565", "0.75 | 2.26 | 0.626 | 0.157", "1.00 | 3.01 | (1.099) | 0.000", "1.24 | 3.74 | (1.515) | 0.186", "1.43 | 4.30 | – | 0.632", "1.61 | 4.86 | – | 1.436", "1.79 | 5.41 | – | 2.641"]}, "host_crystal": {"primitive_cell_Å": ["-4.7596 0.0000 0.0000", "2.3798 -4.1219 0.0000", "-2.3798 1.3740 4.3321"], "supercell_matrix": [[-2, -3, -1], [0, 2, -1], [3, 0, -1]], "nearest_image_Å": 12.7, "means_over_directions_in_r²SCAN": {"optical_permittivity": 3.1, "static_permittivity": 10.1, "mean_longitudinal_optical_phonon_meV": 108}, "masses_of_one_band_and_valley_in_HSE06": {"electron": {"density_of_states": 0.38, "harmonic_mean": 0.38}, "hole": {"density_of_states": 2.1, "harmonic_mean": 0.9}}}, "notes_on_the_results": {"notes_with_values_in_HSE06_unless_they_name_another_method": ["This N_O–Y_Al(+2) lies 0.18 eV above the lowest that was found at that charge, and so is metastable. The level between the two charges' lowest states is at 1.09 eV from the valence band's edge.", "In N_O–Y_Al(+2), N has left its site.", "N_O–Y_Al(+2) is never the lowest charge (a negative U), by at least 0.04 eV: +3 and +1 are equal at 1.13 eV from the valence band's edge.", "In HSE06 the carrier changes its orbital on the defect between the minima. The curves keep to one orbital, so barriers beyond that change are less sure."]}, "run_times": ["HSE06 relaxation and search for lower electronic states in our DFT code, 4 runs (190 atoms): 19 to 32 s each on one H100.", "HSE06 in our DFT code: both charges' relaxations, the points of both curves, and the searches for lower electronic states (190 atoms): 204 s on one H100.", "HSE06 relaxation of the perfect supercell, and band edges in the primitive cell, in our DFT code (190 atoms): 22 s on one H200.", "HSE06 electron–phonon couplings with the band edges in our DFT code (190 atoms): 113 s on one H100.", "DD-r²SCAN in our DFT code: both charges' relaxations, the points of both curves, and the searches for lower electronic states (190 atoms): 204 s on one H100.", "DD-r²SCAN relaxation of the perfect supercell, and band edges in the primitive cell, in our DFT code (190 atoms): 14 s on one H200.", "HISS in our DFT code: both charges' relaxations, the points of both curves, and the searches for lower electronic states (190 atoms): 226 s on one H100.", "HISS relaxation of the perfect supercell, and band edges in the primitive cell, in our DFT code (190 atoms): 28 s on one H200.", "r²SCAN in our DFT code: both charges' relaxations, the points of both curves, and the searches for lower electronic states (190 atoms): 547 s on 32 vCPUs (Intel Xeon 6975P-C).", "r²SCAN relaxation of the perfect supercell, and band edges in the primitive cell, in our DFT code (190 atoms): 12 s on 32 vCPUs (AMD EPYC)."]}